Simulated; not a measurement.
{"formula": "ScMg4Ag5", "space_group": "P4/mmm", "property": "optical response and colour of a metal", "method": {"name": "r²SCAN", "program": "dft", "known_error": "In our tests on 21 metals, its reflectance near 633 nm missed the measured one by 4 percentage points in the median, but by 19 to 28 in copper, TiN and AuAl₂, and in an earlier test by 38 in VN."}, "notes": ["The spectrum is that of independent particles, without local fields or spin–orbit coupling. The free electrons' damping isn't calculated, but taken as 0.1 eV. The transitions between bands are smeared by 0.1 eV, and their lifetimes, which would smooth peaks and dips, are left out.", "A reflectance is a flat surface's at normal incidence, and the colour is that of its mirror reflection in daylight. They and ε are means over polarisations. The film is free-standing and has that mean ε, and the sunlight is AM1.5G. The sphere is far smaller than the wavelength, and a value for a range is a mean over photon energy. The dip is the lowest clear local minimum from 390 to 750 nm, and its place is only rough.", "r²SCAN puts the filled d bands of Ag too high, so any transitions from them begin too low, in a true metal by some tenths of an eV.", "The lowest plasmon is taken as the first energy at which ε₁ rises through zero with an ε₂ under 2, or under 5 if that zero is sharp. The strongest peak of energy loss can lie far higher. Over 8 eV ε₁ often grazes zero, so the plasmon can be many eV wide, and another zero could have counted. Its energy hasn't been tested against measurement."], "structure": {"cell": {"a": 3.316, "c": 16.764}, "sites": [["Sc", "1a", 0, 0, 0], ["Mg", "2g", 0, 0, 0.2048], ["Mg", "2g", 0, 0, 0.4022], ["Ag", "1d", 0.5, 0.5, 0.5], ["Ag", "2h", 0.5, 0.5, 0.1061], ["Ag", "2h", 0.5, 0.5, 0.3049]], "relaxed_in": "r²SCAN", "starting_structure": "a calculated one from the Alexandria database"}, "values": {"unscreened_plasma_energy_of_free_electrons_eV": 6.35, "least_unscreened_plasma_energy_over_polarisations_eV": 5.84, "polarisation_of_plasmon_and_onset": "across c", "lowest_plasmon_eV": 9.15, "interband_onset_eV": null, "reflectance_percent": {"450 nm": 69, "550 nm": 63, "633 nm": 65, "650 nm": 67}, "permittivity_at_633_nm": {"ε1": -9.4, "ε2": 12}, "dip_in_reflectance": {"wavelength_nm": 560, "reflectance_percent": 62}, "interband_ε2": {"0.5 eV": 109, "0.75 eV": 38, "1 eV": 17, "1.25 eV": 12, "1.5 eV": 11, "2 eV": 12, "3 eV": 6.0, "5 eV": 3.1}, "plasmonic_quality_−ε1/ε2_at_633_nm": 0.76, "colour_CIELAB": {"L*": 84, "a*": 1, "b*": -4, "C*": 4}, "sunlight_absorbed_by_an_opaque_piece_percent": 24, "daylight_through_a_10_nm_film_percent": 28, "width_of_hyperbolic_range_eV": 0.0, "absorption_of_a_small_sphere_in_water_um2_per_um3": {"400 to 700 nm": 19, "700 to 1350 nm": 3.4}, "mean_interband_ε2_from_800_to_2500_nm": 29}, "ground_state": {"method": "r²SCAN", "program": "dft", "energy_above_hull_meV_per_atom": 11, "magnetic_order": "none"}, "notes_on_the_results": {"notes": ["The free electrons' plasma energy is 6.35 eV (6.6 across c and 5.8 along c). The plasmon is given for light polarised across c, where the crystal conducts best. With the transitions between bands, the lowest plasmon lies at 9.15 eV, where that polarisation's ε₁ rises through zero and ε₂, with the free electrons' part, is 1.2.", "Up to 8 eV, the mean ε₂ of the transitions between bands has a local peak of 14 at 2.2 eV. For light polarised across c, the ε₂ of the transitions between bands is already over 1 at 0.3 eV, the lowest energy that is looked at, so no onset is given. A clear window, in which it stays under 1 just above the plasmon, is looked for only where the plasmon lies under 5 eV.", "At 633 nm, depending on the polarisation, it reflects 64% across c and 68% along c, a contrast of 4 points.", "Between 0.5 and 5 eV, a small sphere of it in water absorbs with its most prominent peak at 4.62 eV, where its cross-section for each volume is 141 μm² per μm³ and ε is −2.6 + 3.1i for the polarisation that absorbs most. The sphere's plasmon needs ε₁ near −3.5 and a small ε₂."]}, "run_times": {"this_property": ["r²SCAN single point with independent-particle optics (10 atoms, 324 k-points, 162-point k-mesh for the optics, 135 bands, k·p interpolation between the k-points): 85 s on 4 vCPUs (AMD EPYC)."]}}